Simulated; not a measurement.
{"formula": "LaMgNi4", "space_group": "F-43m", "property": "electron–phonon coupling and superconductivity", "method": {"name": "An attempt at harmonic phonons and their coupling to the electrons by linear response in r²SCAN, without spin–orbit coupling, and then at the isotropic Eliashberg equations, with an assumed μ* of 0.13, the conventional value (arXiv:cond-mat/9604124), which we take at the phonons' root mean square energy", "program": "dft", "known_error": "In our tests on 39 superconductors it gave 0.3 to 5.5 times the measured transition temperature, and typically 1.3 times, on 20 its λ was typically 1.5 times the value inferred from experiment, and a few metals that hardly superconduct, or don't, got transitions of up to 12 K."}, "caution": "Some of these results are doubtful; see the notes after them.", "values": {"electron_phonon_coupling_lambda": null, "superconducting_temperature_K": null}, "structure": {"cell": {"a": 7.08}, "sites": [["La", "4a", 0, 0, 0], ["Mg", "4c", 0.25, 0.25, 0.25], ["Ni", "16e", 0.6231, 0.6231, 0.6231]], "relaxed_in": "r²SCAN", "starting_structure": "a calculated one from the Materials Project"}, "measured": ["The measured Sommerfeld coefficient is 19 mJ/K² per mole of formula units, with a slight excess of Mg, by thermal relaxation calorimetry, on a single crystal (Kusanose et al., arXiv:1905.11706, 2019).", "A measured coefficient includes the enhancement of the electrons' mass by phonons and by spin fluctuations."], "ground_state": {"method": "r²SCAN", "program": "dft", "energy_above_hull_meV_per_atom": 0, "magnetic_order": "ferromagnetic", "kind_of_order_is_decided_in_this_method": false}, "notes_on_the_results": {"notes": ["No value is given. The ground state has moments, which a run in PBEsol didn't keep, and this calculation is of the crystal without them.", "The run's numbers follow all the same. They may be far off.", "The DFT code relaxed the crystal again in r²SCAN, where its volume is 0.2% smaller. Linear response gave its harmonic phonons and their coupling to the electrons, on a mesh that stands for a supercell 12 Å wide. The electrons' smearing of 0.4 eV, with which the phonons were calculated, can hide a weak charge-density wave. For the sums over the Fermi surface, the phonons and their coupling were interpolated onto a much denser mesh.", "Coupling: λ = 0.20, with 0.79 states per eV per atom at r²SCAN's Fermi level. The phonons that couple have a logarithmic mean of 16.1 meV and a root mean square of 18.2 meV, so λ⟨ω²⟩ = 65 meV². That product goes inversely as the mass of the atoms that move, so it weighs light atoms most, and compares the strength of scattering only between crystals of like masses. The highest phonon is 32.9 meV.", "Phonons under 16.8 meV give half of λ. By wavevector, the 42% of the zone that couples most strongly gives half. The three lowest of the 18 branches give 23%. By the atoms that move, La gives 0.04, Mg gives 0.01 and Ni gives 0.15.", "Transition: the isotropic Eliashberg equations give none down to 0.1 K with an assumed repulsion of μ* = 0.13, or even 0.10.", "The coupling makes the electrons 1 + λ = 1.20 times as heavy, and with that their heat capacity over the temperature is γ = 13.42 mJ/(mol K²) per formula unit. The bands alone give a plasma energy of E = 3.5 eV and a Fermi speed of v = 0.29 × 10⁶ m/s, in the mean over directions. With no isotropic transition, no gap, penetration depth or coherence length is given.", "With an eighth of the points on the mesh for the Fermi surface, λ comes out 1% lower. The density of states on the mesh for the Fermi surface is 3% below the converged one, so λ is probably about as much too low. The figure that is given for the states at the Fermi level is the converged one, and not the mesh's. The phonons' own mesh wasn't refined. At q = (0.5, 0.5, 0.5) in the reciprocal axes of the cell that is given, where a distortion would double the primitive cell, the phonons are merely interpolated, so an instability there could be missed.", "The remaining notes are on the crystal's structure and ground state.", "The magnetic order is undecided, since the lowest states are too close to rank with confidence. DFT often gives a metal weak moments that the real one lacks, so this one's may not be real."]}, "run_times": {"this_property": ["r²SCAN single point, 2 runs (6 atoms): 7 s (5×5×5 k-mesh) and 13 s (1,024 k-points) on 4 vCPUs (Intel Xeon).", "r²SCAN relaxation (6 atoms, 432 k-points, 5 steps): 18 s on 4 vCPUs (Intel Xeon).", "r²SCAN DFPT electron–phonon coupling with its ground state, Boltzmann resistivity and Eliashberg equations (6 atoms, 432 k-points, 16-point q-mesh, 8,192-point fine k- and q-mesh): 9.7 min on 16 vCPUs (AMD EPYC).", "Together these used 2.6 vCPU-hours."]}}